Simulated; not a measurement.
{"material": "amorphous As₃₀Sb₂₀Te₅₀", "family": "selector and phase-change alloys", "design": {"base": "Te", "second": "As", "second_percent": 30, "third": "Sb", "third_percent": 20, "fourth": null, "fourth_percent": 0}, "nominal_atomic_percent": {"As": 30.0, "Sb": 20.0, "Te": 50.0}, "method": "One cell of this glass, which learned potentials quenched from the melt and DFT then relaxed. One cell's values scatter about the glass's. The melts were cooled under a load, which was chosen to bring six trial glasses near their measured densities. So fast a quench leaves more disorder than a real glass has, and the composition may really crystallise or unmix. VASP then calculated the cells in r²SCAN+rVV10 at one k-point, without spin. A cell counts as relaxed if no force is over 0.15 eV/Å. A learned potential proposes how the ions follow a strain or a field, and directions in which it slides are pinned. That can leave one cell's modulus a fifth too high. The moduli are Voigt's averages, an upper bound. Neighbours are counted within 0.4 Å of the sum of their covalent radii but not across four-membered rings, and their means are over the atoms. The mean bond length averages each kind of bond's median. The formation energy is from the elements' crystals and molecules, whose runs had their own cutoff and k-meshes, with no correction. The electrons' responses are plain r²SCAN's. The spectrum is of independent electrons on a finer mesh, with the empty bands raised by HSE06's shift. Tauc's line is fitted where α is 100,000 to 400,000 per cm. The index is at 1550 nm, from that spectrum alone. The index leaves out the defects' absorption, below the Tauc gap or under 0.25 eV in r²SCAN. A nearly gapless cell's index can be a fifth from the others'.", "check_against_measurements": {"summary": "Against measurements on chalcogenide films and glasses, this method's mean error, and its root-mean-square error in a change, were: density 3% low and 4% (32 cases, and 1 with no value); Young's modulus 14% low and 20% (32 cases); index 7% high and 11% (18 cases); dielectric constant κ 4% high and 24% (8 cases, and 2 with no value); Tauc gap 22% low and 29% (27 cases). Over amorphous materials of all sorts, they were 1% high and 2% for 50 bond lengths, and 1% high and 13% for 53 coordination numbers. Between like materials the Tauc gap did no better than predicting no change. There were too few cases to judge dielectric constant κ. No formation energy or thermal conductivity was compared.", "properties": {"density": {"bar": "met", "least_change_taken_as_resolved": "10%"}, "Young's modulus": {"bar": "missed, with an error in a change of 20%, against a bar of 13% and 44% for predicting no change", "least_change_taken_as_resolved": "22%"}, "refractive index": {"bar": "missed, with an error in a change of 11%, against a bar of 3.5% and 22% for predicting no change", "least_change_taken_as_resolved": "13%"}, "mean bond length": {"bar": "missed, with an error in a change of 2.7% among films, against a bar of 2% and 22% for predicting no change", "least_change_taken_as_resolved": "4%"}, "mean coordination number": {"bar": "missed, with an error in a change of 13% (15% among films), against a bar of 10% and 69% for predicting no change", "least_change_taken_as_resolved": "17%"}}, "failed": {"Tauc gap, between like materials": "an error in a change of 29%, against a bar of 9% and 24% for predicting no change"}}, "doubts": ["Its gap in r²SCAN is under 0.25 eV on the spectrum's finer mesh, and defect levels often inflate such a cell's ε∞, which here is 22.5."], "atoms_in_the_cell": {"As": 30, "Sb": 20, "Te": 50}, "density_g_per_cm3": 5.594, "youngs_modulus_gpa": 22.944, "mean_coordination": 2.58, "mean_bond_length_angstrom": 2.745, "formation_energy_ev_per_atom": 0.075, "refractive_index": 5.081, "tauc_gap_ev": 0.516, "bulk_modulus_gpa": 17.668, "shear_modulus_gpa": 8.938, "electronic_dielectric_constant": 22.469, "hse06_gap_between_levels_at_gamma_ev": 0.607, "failures": [], "structure_from_the_learned_potential": {"cubic_cell_side_angstrom": 14.689, "positions_angstrom": {"As": [[2.17, 0.099, 14.102], [4.808, 6.821, 13.98], [13.576, 3.261, 10.219], [10.482, 12.126, 2.692], [10.123, 9.798, 1.982], [1.458, 4.023, 2.525], [5.453, 6.803, 2.656], [3.265, 2.52, 3.297], [3.014, 2.408, 14.293], [0.947, 3.517, 13.489], [11.649, 0.409, 11.131], [11.907, 2.719, 12.002], [9.381, 10.36, 14.423], [4.486, 5.177, 1.101], [11.61, 1.706, 7.803], [1.218, 3.363, 11.038], [9.32, 11.103, 8.777], [3.245, 9.385, 1.176], [4.519, 13.585, 1.966], [1.903, 0.755, 4.193], [13.38, 0.959, 9.398], [1.194, 5.346, 4.619], [4.274, 4.421, 11.157], [4.295, 2.138, 12.172], [14.371, 2.312, 2.76], [2.324, 1.167, 11.043], [2.03, 10.033, 9.35], [2.7, 7.142, 3.968], [9.919, 0.75, 9.398], [9.351, 11.45, 11.24]], "Sb": [[12.338, 8.092, 0.896], [0.037, 9.912, 13.402], [10.884, 1.152, 1.192], [11.272, 4.371, 8.181], [3.167, 3.936, 5.819], [6.122, 10.036, 9.165], [8.043, 13.956, 14.164], [9.138, 5.348, 4.008], [9.486, 13.842, 5.592], [12.785, 3.301, 0.841], [6.615, 6.783, 6.757], [3.143, 0.845, 8.476], [10.449, 6.77, 11.927], [6.302, 1.16, 6.079], [1.018, 8.929, 2.71], [1.832, 12.318, 10.835], [3.228, 11.797, 7.598], [7.83, 9.237, 3.126], [2.704, 8.301, 6.372], [13.676, 9.99, 7.989]], "Te": [[13.846, 12.1, 11.792], [4.691, 13.798, 14.019], [13.928, 1.328, 13.791], [8.848, 4.117, 6.666], [13.588, 10.773, 1.152], [1.826, 13.741, 1.967], [10.397, 5.548, 14.42], [7.15, 13.393, 7.187], [9.405, 2.219, 3.398], [0.383, 7.023, 0.581], [13.274, 13.85, 2.775], [10.631, 12.732, 14.403], [2.653, 5.905, 12.68], [13.101, 5.944, 12.321], [9.786, 3.847, 10.513], [3.829, 6.054, 7.834], [12.709, 8.296, 4.113], [12.024, 5.59, 3.494], [7.886, 7.775, 9.333], [5.488, 2.6, 8.355], [7.906, 13.638, 11.326], [1.665, 11.151, 4.813], [0.765, 6.207, 8.969], [6.6, 3.669, 0.307], [10.974, 13.141, 8.357], [2.607, 11.009, 13.921], [12.771, 2.756, 4.804], [4.7, 11.042, 2.651], [11.026, 9.079, 8.635], [14.341, 7.942, 10.779], [5.419, 9.334, 6.098], [9.147, 1.922, 13.756], [7.833, 7.014, 1.361], [4.79, 13.03, 9.673], [6.432, 5.469, 12.336], [8.068, 13.131, 3.006], [7.394, 9.698, 11.884], [10.353, 11.199, 5.312], [14.119, 7.426, 6.724], [3.989, 8.678, 10.377], [13.541, 11.196, 5.333], [11.64, 9.239, 12.965], [13.053, 14.656, 5.354], [6.004, 5.012, 4.462], [1.142, 2.509, 7.205], [0.898, 13.281, 8.3], [6.657, 10.884, 14.484], [4.038, 14.232, 5.334], [9.078, 7.888, 5.326], [6.819, 1.806, 2.429]]}}, "structure_relaxed_by_dft": {"cubic_cell_side_angstrom": 14.864, "positions_angstrom": {"As": [[2.226, 0.186, 14.384], [4.878, 6.732, 14.27], [13.757, 3.3, 10.278], [10.733, 12.056, 2.72], [10.168, 9.738, 2.022], [1.557, 4.129, 2.584], [5.562, 6.778, 2.702], [3.363, 2.684, 3.57], [3.037, 2.529, 14.407], [0.885, 3.519, 13.654], [11.86, 0.423, 11.329], [12.053, 2.789, 12.088], [9.569, 10.452, 14.601], [4.613, 5.012, 1.216], [11.876, 1.605, 7.904], [1.195, 3.48, 11.193], [9.594, 11.27, 8.985], [3.022, 9.447, 0.91], [4.618, 13.758, 2.006], [1.972, 0.836, 4.347], [13.602, 0.944, 9.574], [1.133, 5.548, 4.575], [4.215, 4.492, 11.274], [4.231, 2.159, 12.244], [14.655, 2.397, 2.85], [2.227, 1.271, 11.098], [2.135, 10.207, 9.606], [2.747, 7.311, 3.916], [10.182, 0.557, 9.477], [9.656, 11.477, 11.456]], "Sb": [[12.423, 8.068, 0.992], [14.663, 10.124, 13.525], [11.177, 1.043, 1.296], [11.386, 4.285, 8.202], [3.026, 4.138, 5.962], [6.168, 10.21, 9.494], [8.275, 14.122, 14.269], [9.142, 5.393, 4.178], [9.69, 13.949, 5.653], [13.044, 3.217, 0.837], [6.695, 7.106, 6.75], [3.056, 0.984, 8.544], [10.622, 6.662, 11.97], [6.353, 1.023, 6.132], [0.988, 9.034, 2.663], [1.666, 12.512, 10.958], [3.242, 12.024, 7.722], [7.677, 9.401, 2.836], [2.569, 8.684, 6.207], [13.86, 10.068, 7.956]], "Te": [[13.811, 12.21, 11.807], [4.792, 14.104, 14.318], [14.208, 1.266, 13.966], [8.935, 3.991, 6.82], [13.573, 10.87, 1.176], [1.891, 14.034, 2.095], [10.613, 5.542, 14.483], [7.377, 13.501, 7.32], [9.74, 2.269, 3.454], [0.271, 7.09, 0.598], [13.512, 14.134, 2.71], [10.812, 12.783, 14.599], [2.713, 5.948, 12.903], [13.447, 6.253, 12.071], [9.993, 3.822, 10.619], [3.414, 6.496, 8.134], [12.768, 8.284, 4.155], [11.926, 5.694, 3.438], [7.798, 7.775, 9.495], [5.445, 2.661, 8.248], [8.12, 13.598, 11.44], [1.839, 11.363, 4.616], [0.797, 6.241, 8.986], [6.757, 3.655, 0.385], [11.35, 13.184, 8.541], [2.3, 11.34, 14.08], [12.948, 2.799, 4.822], [4.584, 11.077, 2.398], [11.195, 9.217, 8.516], [0.079, 8.343, 10.8], [5.365, 9.571, 6.255], [9.434, 1.831, 13.923], [7.938, 6.907, 1.453], [4.761, 13.275, 9.733], [6.382, 5.481, 12.484], [8.382, 13.183, 3.128], [7.845, 9.524, 11.852], [10.724, 11.306, 5.363], [14.233, 7.486, 6.675], [4.063, 9.189, 11.016], [13.721, 11.364, 5.333], [11.567, 9.244, 13.171], [13.235, 0.034, 5.341], [5.946, 5.139, 4.712], [1.005, 2.699, 7.336], [0.857, 13.478, 8.353], [6.621, 10.773, 0.386], [4.056, 14.289, 5.428], [9.035, 7.992, 5.396], [7.057, 1.948, 2.588]]}}, "run_times": ["melt and quench on a learned NEP in LAMMPS, and an anneal on PET-MAD-S 1.6, 6 runs (100 atoms): 879 to 1,282 s each on 4 vCPUs (AMD EPYC).", "r²SCAN+rVV10 relaxation in VASP, 6 runs (100 atoms): 863 to 1,622 s each on 16 vCPUs (AMD EPYC, Intel Xeon).", "r²SCAN response to a field in VASP, with no result, 3 runs: 86 to 8,755 s each on 16 vCPUs (AMD EPYC, Intel Xeon).", "r²SCAN+rVV10 elastic constants in VASP, 6 runs (100 atoms): 974 to 2,026 s each on 16 vCPUs (AMD EPYC).", "HSE06 levels in VASP, 4 runs (100 atoms): 194 to 258 s each on 16 vCPUs (AMD EPYC, Intel Xeon).", "r²SCAN optical spectrum in VASP, 4 runs (100 atoms): 403 to 914 s each on 16 vCPUs (AMD EPYC, Intel Xeon).", "r²SCAN response to a field in VASP (100 atoms): 4,752 s on 16 vCPUs (AMD EPYC).", "r²SCAN+rVV10 force constants in VASP (100 atoms): 708 s on 16 vCPUs (Intel Xeon)."]}